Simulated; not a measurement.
{"formula": "La8YIn2", "space_group": "Immm", "property": "orbital make-up of the electronic states", "method": {"name": "r²SCAN, with Löwdin's projections of the states", "program": "our DFT code", "known_error": "In our tests on 61 crystals, our DFT code and VASP agreed within 0.05 eV on a centre and 1 point on a share nine times in ten, but another choice of orbitals often changes a share by 10 to 60% of itself, and typically moves a centre by 0.1 eV, or by 0.3 for an early metal's d and 0.7 for a metal's p."}, "notes": ["Our DFT code projects the states on free atoms' orbitals, made orthogonal by Löwdin's method, and our own script averages over energy, so counts and shares are approximate.", "A shell's centre is the mean energy of the middle 80% of its filled states, over all its element's atoms, and its marks are the means around their 10% and 90% points. Its count includes its share of the bonds, so a formally empty shell has one too.", "Energies are from the Fermi level, and states are counted down to −12 eV, or −17 for La 5d, Y 4d, In 5s and In 5p. A shell may have gaps between its marks, so its centre is a mean and needn't be a level. Weight in a distant band can pull a mark far out, and the centre too.", "Densities of states are of both spins, and are converged to about 5%, except beside narrow peaks and in dips. Those at the Fermi level are averaged over about 0.1 eV, so beside a steep edge they take in its tail.", "The rest of the states lies in shells that aren't named, such as most elements' outer s, or in no orbital, as between the atoms. Most metals' empty p shells aren't projected on, so their neighbours' counts and shares take in part of that weight.", "The d shells of La and Y are wide enough to take in part of the neighbours' states, so their weight in the filled states and at the Fermi level can be too high.", "The f shell of La is empty in the free atom, so its count is mixed in from other states, and its weight in the filled states and at the Fermi level depends much on the projection.", "These states are calculated without spin–orbit coupling, which would split In 5p."], "caution": "The crystal's structure or ground state is in some doubt; see the notes after the results.", "values": {"filled_shells": {"La 5d": {"electrons_per_atom": 2.3, "centre_eV": -1.04, "lower_mark_eV": -2.8, "upper_mark_eV": -0.2}, "La 4f": {"electrons_per_atom": 0.1, "centre_eV": -0.69, "lower_mark_eV": -1.9, "upper_mark_eV": -0.1}, "Y 4d": {"electrons_per_atom": 1.8, "centre_eV": -0.77, "lower_mark_eV": -1.6, "upper_mark_eV": -0.2}, "In 5s": {"electrons_per_atom": 1.2, "centre_eV": -5.41, "lower_mark_eV": -5.7, "upper_mark_eV": -4.7}, "In 5p": {"electrons_per_atom": 2.1, "centre_eV": -1.45, "lower_mark_eV": -2.2, "upper_mark_eV": -0.5}}, "states_at_the_fermi_level_per_eV_per_atom": 1.12, "mean_states_per_eV_per_atom_in_ranges_from_the_fermi_level": {"−1.5 to 0 eV": 1.21, "−0.3 to 0 eV": 1.22, "0 to 0.3 eV": 1.31, "0 to 1.5 eV": 1.62}, "shares_at_the_fermi_level_percent": {"La 5d": 68, "Y 4d": 8, "La 4f": 7, "In 5p": 6, "In 5s": 1, "the rest": 9}, "states_at_the_fermi_level_per_eV_per_atom_of_its_element": {"La 5d": 1.05, "La 4f": 0.11, "Y 4d": 1.02, "In 5s": 0.061, "In 5p": 0.38}}, "structure": {"cell": {"a": 5.314, "b": 9.106, "c": 16.004}, "sites": [["La", "4g", 0, 0.3309, 0], ["La", "4i", 0, 0, 0.1493], ["La", "8l", 0, 0.216, 0.3423], ["Y", "2b", 0, 0.5, 0.5], ["In", "4j", 0.5, 0, 0.3029]], "relaxed_in": "r²SCAN", "starting_structure": "a calculated one from the Alexandria database"}, "ground_state": {"method": "r²SCAN", "program": "our DFT code", "energy_above_hull_meV_per_atom": 86, "magnetic_order": "antiferromagnetic", "kind_of_order_is_decided_in_this_method": false}, "notes_on_the_results": {"notes": ["Within 1.5 eV of the Fermi level the density of states, per eV and atom and averaged over about 0.1 eV, is highest (2.30) at the upper end of that range. Within 1.5 eV of the Fermi level it is lowest (0.95) at the lower end of that range.", "The remaining notes are on the crystal's structure and ground state.", "Started from a learned potential's guess instead, DFT relaxes the crystal into another form, with space group Immm and 34.04 Å³ per atom, which is 17 meV per atom lower, and which the energy above the hull doesn't count.", "The magnetic order is undecided, since the lowest states are too close to rank with confidence. DFT often gives a metal weak moments that the real one lacks, so this one's may not be real."]}, "run_times": {"this_property": ["Our DFT code, r²SCAN single point with density of states, 2 runs (22 atoms, 84 k-points, 416-point k-mesh for the density of states, spin-polarised): 2.8 to 7.1 min each on 16 vCPUs."]}}